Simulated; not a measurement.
{"material": "amorphous Zn₀.₉Ge₀.₁O₁.₁ on GaN", "family": "amorphous insulators on GaN and silicon carbide", "design": {"channel": "GaN", "host": "Zn", "guest": "Ge", "share": 0.1, "nitrogen": 0}, "what": "one cell of amorphous Zn₀.₉Ge₀.₁O₁.₁", "formula": "Zn58Ge7O72", "method": "Quenched from the melt with the learned potential PET-MAD, which also gave the vibrations, and relaxed with its cell in r²SCAN (our DFT code). The gap with vibrations is from one snapshot, so its difference from the gap at rest is noisy. A gap is at Γ. It passes over one filled level for every 20 anions, and up to as many empty ones that are spread over fewer than ten atoms. The optical permittivity is from r²SCAN in VASP.", "check_against_measurements": {"summary": "Barriers for holes were compared with 18 photoemission values from three groups, mostly of simple oxides on GaN. A change of insulator within one group's values was 0.63 eV off, against 1.03 eV for predicting no change, but among the metal oxides alone it was hardly better than predicting no change. Barriers for electrons failed the same check (1.6 eV off, no better than no change), and oxynitrides, the interface's own dipole and the other properties are unchecked.", "properties": {"barrier for holes": {"bar": "missed, with an error in a change of 0.63 eV, where 0.5 was allowed and predicting no change gives 1.03", "least_change_taken_as_resolved": "0.65 eV"}}, "failed": {"barrier for electrons": "an error in a change of 1.63 eV, against a bar of 0.50 and 1.60 for predicting no change"}}, "known_limit": "Against 12 measured cases on GaN and SiC, ten of this method's conduction edges were within about 0.8 eV, as often high as low. MgO's was about 3 eV too low, and that of an oxide of Al and Ti 1.5 eV too high. So a change in the barrier for electrons between insulators was no better than predicting none.", "caveats": ["By our own rule, a cell is partly crystallised if its cations' strongest Bragg peak is over half a perfect crystal's. Glassy ones have 0.15 to 0.4 of it, and some lie between.", "The hybrid's gaps of these glasses can miss those of real films by about 2 eV either way. Silica's is 9.9 eV against a measured 8.9 (Afanas'ev and Stesmans, 2000), and MgO's barriers on GaN are 2.3 eV for holes and 0.1 for electrons, against a measured 1.2 and 2.8 (Supardan and colleagues, 2019)."], "quench_ps": 15.3, "partly_crystallised": false, "density_g_cm3": 5.144, "optical_permittivity_zz": 3.872, "gap_ev": {"r2scan": 1.596, "hse06": 2.825, "dielectric_dependent_pbe0": 3.63, "dielectric_dependent_pbe0_with_vibrations": 3.393}, "cations": {"Ge": {"anions_around": 4.0, "median_bond_angstrom": 1.76}, "Zn": {"anions_around": 3.948, "median_bond_angstrom": 1.98}}, "largest_force_left_ev_angstrom": 0.559, "structure_from_learned_potential": {"lattice_angstrom": [[12.222, 0.0, 0.0], [0.0, 12.222, 0.0], [0.0, 0.0, 12.222]], "sites_fractional": [["O", 0.9927, 0.7584, 0.038], ["Zn", 0.3021, 0.7834, 0.2566], ["O", 0.2909, 0.0898, 0.5429], ["Zn", 0.764, 0.5264, 0.0942], ["O", 0.8985, 0.9833, 0.633], ["O", 0.266, 0.5308, 0.9564], ["O", 0.2594, 0.481, 0.3507], ["O", 0.2731, 0.0894, 0.805], ["O", 0.1849, 0.5193, 0.7275], ["O", 0.3965, 0.8753, 0.1548], ["Zn", 0.549, 0.5836, 0.9537], ["O", 0.8458, 0.2237, 0.6532], ["Zn", 0.8702, 0.5133, 0.6375], ["Zn", 0.3204, 0.9975, 0.6854], ["Ge", 0.1742, 0.5756, 0.857], ["Zn", 0.3632, 0.1894, 0.9049], ["O", 0.7659, 0.026, 0.3443], ["Zn", 0.9953, 0.6828, 0.5427], ["O", 0.5684, 0.5064, 0.4015], ["Zn", 0.4843, 0.627, 0.1615], ["O", 0.6368, 0.8914, 0.9771], ["Zn", 0.2167, 0.2324, 0.744], ["Zn", 0.5261, 0.882, 0.8475], ["O", 0.8932, 0.1553, 0.2004], ["Zn", 0.5492, 0.3302, 0.8701], ["Zn", 0.9594, 0.3702, 0.1494], ["Zn", 0.1117, 0.8129, 0.9611], ["O", 0.4801, 0.4746, 0.1893], ["Zn", 0.5443, 0.6371, 0.7404], ["O", 0.2314, 0.2861, 0.8939], ["Zn", 0.5684, 0.088, 0.7576], ["Zn", 0.9492, 0.4457, 0.912], ["O", 0.0328, 0.818, 0.4575], ["O", 0.5594, 0.4904, 0.8322], ["O", 0.5301, 0.9939, 0.4392], ["O", 0.2536, 0.8653, 0.6282], ["Zn", 0.1907, 0.8271, 0.4887], ["O", 0.1581, 0.1414, 0.2422], ["Zn", 0.128, 0.1391, 0.5046], ["Zn", 0.7374, 0.0164, 0.9816], ["O", 0.6196, 0.617, 0.6042], ["O", 0.6004, 0.7314, 0.1924], ["Zn", 0.7628, 0.258, 0.0105], ["O", 0.3646, 0.0895, 0.0532], ["O", 0.2555, 0.9039, 0.3603], ["O", 0.212, 0.2617, 0.4319], ["O", 0.0935, 0.1253, 0.0061], ["O", 0.4688, 0.2776, 0.9995], ["O", 0.6952, 0.8819, 0.5825], ["O", 0.9776, 0.315, 0.8109], ["Zn", 0.7616, 0.0569, 0.6076], ["Zn", 0.5359, 0.8966, 0.5835], ["O", 0.0277, 0.0653, 0.4094], ["Zn", 0.542, 0.8272, 0.0871], ["Zn", 0.1571, 0.802, 0.7305], ["Zn", 0.5329, 0.26, 0.6244], ["Zn", 0.3592, 0.7056, 0.5966], ["O", 0.0231, 0.9178, 0.2272], ["Ge", 0.3224, 0.2323, 0.5178], ["Ge", 0.5575, 0.502, 0.5454], ["Zn", 0.7205, 0.7547, 0.9272], ["O", 0.4789, 0.9661, 0.713], ["Zn", 0.6742, 0.9212, 0.4066], ["O", 0.016, 0.741, 0.6888], ["Zn", 0.071, 0.2527, 0.9205], ["O", 0.0518, 0.3771, 0.023], ["O", 0.2635, 0.3207, 0.1439], ["O", 0.7754, 0.5492, 0.2416], ["Ge", 0.3384, 0.9452, 0.043], ["Ge", 0.1823, 0.5966, 0.3867], ["O", 0.1653, 0.6962, 0.2804], ["O", 0.6191, 0.7657, 0.7963], ["O", 0.9708, 0.4027, 0.5853], ["Zn", 0.933, 0.6691, 0.8096], ["Zn", 0.9586, 0.4325, 0.4179], ["O", 0.0816, 0.9116, 0.8315], ["Zn", 0.9065, 0.0093, 0.2892], ["Zn", 0.7492, 0.2921, 0.5358], ["O", 0.4432, 0.8005, 0.4996], ["O", 0.81, 0.3728, 0.42], ["O", 0.3096, 0.3088, 0.6402], ["O", 0.088, 0.2007, 0.6465], ["O", 0.8529, 0.5246, 0.7905], ["O", 0.4031, 0.6691, 0.2983], ["Zn", 0.7258, 0.7214, 0.5411], ["Zn", 0.1978, 0.3403, 0.291], ["O", 0.4575, 0.2525, 0.4807], ["Zn", 0.9514, 0.8925, 0.7489], ["O", 0.7088, 0.6013, 0.972], ["Zn", 0.02, 0.7549, 0.3109], ["Zn", 0.7193, 0.4727, 0.8425], ["O", 0.0351, 0.5792, 0.8934], ["Zn", 0.3063, 0.4698, 0.6556], ["Zn", 0.1588, 0.0284, 0.8976], ["Zn", 0.3844, 0.9502, 0.4304], ["Zn", 0.7093, 0.4619, 0.347], ["Zn", 0.5229, 0.7328, 0.3742], ["O", 0.6554, 0.1613, 0.5512], ["O", 0.7125, 0.038, 0.7736], ["Zn", 0.7967, 0.1873, 0.8028], ["Ge", 0.9345, 0.8458, 0.1291], ["O", 0.8418, 0.8019, 0.8305], ["Zn", 0.9713, 0.9511, 0.5065], ["Zn", 0.1504, 0.9974, 0.2912], ["Zn", 0.7257, 0.1319, 0.2259], ["O", 0.8483, 0.6277, 0.5403], ["O", 0.0428, 0.5718, 0.4214], ["O", 0.8577, 0.9554, 0.0813], ["Zn", 0.3608, 0.7231, 0.8932], ["O", 0.6744, 0.7638, 0.3963], ["Zn", 0.5225, 0.1706, 0.1131], ["O", 0.879, 0.7674, 0.2378], ["Zn", 0.4167, 0.5074, 0.335], ["O", 0.203, 0.7214, 0.8642], ["Zn", 0.2085, 0.4007, 0.0137], ["O", 0.0292, 0.3552, 0.2892], ["O", 0.708, 0.312, 0.8655], ["O", 0.2307, 0.6699, 0.5012], ["O", 0.3885, 0.8877, 0.9211], ["Zn", 0.018, 0.1957, 0.29], ["O", 0.8379, 0.394, 0.0491], ["Zn", 0.9479, 0.0929, 0.0593], ["O", 0.4164, 0.5216, 0.5616], ["O", 0.5797, 0.1841, 0.2608], ["O", 0.8503, 0.1344, 0.9402], ["Ge", 0.9759, 0.2876, 0.67], ["O", 0.4605, 0.6894, 0.0131], ["O", 0.4895, 0.218, 0.7722], ["Zn", 0.7377, 0.7016, 0.2612], ["Zn", 0.2208, 0.1667, 0.1033], ["O", 0.1977, 0.928, 0.0355], ["O", 0.3951, 0.6767, 0.7458], ["Zn", 0.5626, 0.1474, 0.4101], ["Zn", 0.7313, 0.8716, 0.7368], ["O", 0.6727, 0.1379, 0.0686], ["O", 0.6247, 0.3883, 0.6026], ["Zn", 0.4088, 0.3706, 0.1106]]}, "structure_after_r2scan": {"lattice_angstrom": [[12.265, 0.095, 0.213], [0.095, 11.608, 0.146], [0.213, 0.146, 12.369]], "sites_fractional": [["O", 0.9886, 0.7511, 0.0682], ["Zn", 0.3034, 0.7782, 0.2482], ["O", 0.3375, 0.0814, 0.5198], ["Zn", 0.7415, 0.536, 0.0917], ["O", 0.8913, 0.9563, 0.6537], ["O", 0.2525, 0.5429, 0.9238], ["O", 0.2732, 0.4613, 0.3423], ["O", 0.2505, 0.0868, 0.7882], ["O", 0.1679, 0.5279, 0.7039], ["O", 0.3933, 0.8651, 0.1383], ["Zn", 0.5379, 0.5274, 0.9585], ["O", 0.8503, 0.2375, 0.6625], ["Zn", 0.824, 0.5239, 0.5837], ["Zn", 0.3159, 0.0179, 0.6658], ["Ge", 0.152, 0.5883, 0.8321], ["Zn", 0.3515, 0.1686, 0.8802], ["O", 0.7966, 0.0243, 0.3574], ["Zn", 0.0525, 0.5835, 0.5925], ["O", 0.5731, 0.5076, 0.403], ["Zn", 0.4989, 0.5964, 0.1801], ["O", 0.6231, 0.8894, 0.9763], ["Zn", 0.2141, 0.2549, 0.7361], ["Zn", 0.5284, 0.9022, 0.8374], ["O", 0.9083, 0.1934, 0.1708], ["Zn", 0.567, 0.2967, 0.8869], ["Zn", 0.9531, 0.3636, 0.1542], ["Zn", 0.0892, 0.7994, 0.9631], ["O", 0.5015, 0.4293, 0.2143], ["Zn", 0.5443, 0.6305, 0.7388], ["O", 0.236, 0.2942, 0.8856], ["Zn", 0.565, 0.1123, 0.6963], ["Zn", 0.9452, 0.4593, 0.9407], ["O", 0.0329, 0.8378, 0.4499], ["O", 0.5464, 0.4715, 0.8085], ["O", 0.5433, 0.0127, 0.4018], ["O", 0.2361, 0.8769, 0.6242], ["Zn", 0.1892, 0.825, 0.4821], ["O", 0.1716, 0.1518, 0.2389], ["Zn", 0.0949, 0.1669, 0.5156], ["Zn", 0.7235, 0.0042, 0.0179], ["O", 0.6221, 0.6245, 0.5928], ["O", 0.6308, 0.6864, 0.1481], ["Zn", 0.7816, 0.2546, 0.0065], ["O", 0.3475, 0.0853, 0.0204], ["O", 0.2656, 0.9024, 0.3556], ["O", 0.2067, 0.2632, 0.4458], ["O", 0.0878, 0.1255, 0.0026], ["O", 0.536, 0.3575, 0.0243], ["O", 0.6992, 0.8834, 0.5653], ["O", 0.9753, 0.3371, 0.8246], ["Zn", 0.7746, 0.0384, 0.5881], ["Zn", 0.5497, 0.9301, 0.555], ["O", 0.0337, 0.0852, 0.4101], ["Zn", 0.5299, 0.7917, 0.0723], ["Zn", 0.1259, 0.8338, 0.7293], ["Zn", 0.4644, 0.3607, 0.697], ["Zn", 0.3768, 0.7955, 0.6408], ["O", 0.0242, 0.9408, 0.2308], ["Ge", 0.3322, 0.2331, 0.5031], ["Ge", 0.5645, 0.5002, 0.5437], ["Zn", 0.7014, 0.743, 0.9201], ["O", 0.4722, 0.9688, 0.6928], ["Zn", 0.6793, 0.9249, 0.3726], ["O", 0.0257, 0.7196, 0.677], ["Zn", 0.0768, 0.2655, 0.9224], ["O", 0.0581, 0.3866, 0.033], ["O", 0.265, 0.3255, 0.1307], ["O", 0.7792, 0.5217, 0.2377], ["Ge", 0.3325, 0.932, 0.0253], ["Ge", 0.2034, 0.5858, 0.3812], ["O", 0.1684, 0.6925, 0.2849], ["O", 0.6086, 0.7662, 0.789], ["O", 0.9806, 0.4291, 0.5902], ["Zn", 0.9071, 0.6689, 0.7822], ["Zn", 0.9625, 0.4218, 0.4192], ["O", 0.0489, 0.9157, 0.8436], ["Zn", 0.9394, 0.958, 0.3761], ["Zn", 0.7395, 0.2896, 0.559], ["O", 0.4449, 0.8207, 0.5016], ["O", 0.8053, 0.4119, 0.4657], ["O", 0.3347, 0.2838, 0.6358], ["O", 0.0828, 0.2222, 0.6576], ["O", 0.8206, 0.5424, 0.7345], ["O", 0.4089, 0.6608, 0.296], ["Zn", 0.7279, 0.7269, 0.5122], ["Zn", 0.1944, 0.3204, 0.2892], ["O", 0.4445, 0.278, 0.4226], ["Zn", 0.9006, 0.9549, 0.8193], ["O", 0.6963, 0.5764, 0.9501], ["Zn", 0.9998, 0.7051, 0.3613], ["Zn", 0.719, 0.4653, 0.824], ["O", 0.0143, 0.5904, 0.879], ["Zn", 0.3031, 0.5764, 0.6326], ["Zn", 0.1506, 0.0219, 0.8952], ["Zn", 0.3924, 0.966, 0.4128], ["Zn", 0.7071, 0.4209, 0.339], ["Zn", 0.5063, 0.7174, 0.3932], ["O", 0.6564, 0.1468, 0.5552], ["O", 0.6906, 0.0344, 0.7577], ["Zn", 0.7825, 0.1631, 0.7949], ["Ge", 0.9393, 0.8468, 0.1623], ["O", 0.8268, 0.8029, 0.834], ["Zn", 0.9385, 0.8185, 0.5801], ["Zn", 0.1553, 0.9994, 0.2981], ["Zn", 0.7723, 0.1364, 0.2402], ["O", 0.8743, 0.6736, 0.5204], ["O", 0.0619, 0.5583, 0.4269], ["O", 0.8482, 0.9515, 0.1083], ["Zn", 0.3484, 0.6924, 0.9014], ["O", 0.6566, 0.7624, 0.3753], ["Zn", 0.6053, 0.2933, 0.1607], ["O", 0.8811, 0.7634, 0.2719], ["Zn", 0.4312, 0.438, 0.3575], ["O", 0.1894, 0.735, 0.8481], ["Zn", 0.2118, 0.4146, 0.0088], ["O", 0.0264, 0.3518, 0.2942], ["O", 0.7218, 0.3, 0.8657], ["O", 0.2409, 0.6553, 0.5009], ["O", 0.3916, 0.8643, 0.9115], ["Zn", 0.0149, 0.1799, 0.281], ["O", 0.8383, 0.4013, 0.0459], ["Zn", 0.9463, 0.0784, 0.0584], ["O", 0.4269, 0.4892, 0.5843], ["O", 0.6679, 0.2605, 0.3029], ["O", 0.8467, 0.0852, 0.9233], ["Ge", 0.9698, 0.3151, 0.6863], ["O", 0.4496, 0.6445, 0.0214], ["O", 0.4814, 0.2152, 0.7927], ["Zn", 0.74, 0.6832, 0.2611], ["Zn", 0.2171, 0.1626, 0.0917], ["O", 0.1931, 0.9119, 0.0228], ["O", 0.3869, 0.6705, 0.739], ["Zn", 0.578, 0.1761, 0.4149], ["Zn", 0.7262, 0.864, 0.7229], ["O", 0.6896, 0.1552, 0.0988], ["O", 0.6122, 0.3762, 0.6111], ["Zn", 0.4056, 0.3689, 0.1137]]}, "run_times": ["r²SCAN and HSE06 on the channel's crystal in our DFT code (4 atoms): 11 s on 16 vCPUs (Intel Xeon).", "melt, quench and vibrations of the glass with PET-MAD, 6 runs (137 atoms): 3,555 to 3,923 s each on 4 vCPUs (AMD EPYC).", "r²SCAN relaxation of the glass in our DFT code, 6 runs (137 atoms): 162 to 1,329 s each on 16 vCPUs (AMD EPYC, Intel Xeon).", "levels of the glass in our DFT code, once with HSE06 and twice with dielectric-dependent PBE0, 6 runs (137 atoms): 705 to 1,399 s each on 16 vCPUs (AMD EPYC, Intel Xeon).", "melt and quench of the insulator on the channel with PET-MAD, 10 runs (322 atoms): 790 to 1,720 s each on 16 vCPUs (AMD EPYC, Intel Xeon).", "r²SCAN relaxation of the stack in our DFT code, 10 runs (412 atoms): 434 to 1,582 s each on 16 vCPUs (Intel Xeon)."]}